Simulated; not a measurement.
{"formula": "ZnBeS2", "space_group": "Pna2_1", "property": "refractive index and optical absorption", "method": {"name": "r²SCAN by independent particles, moved to HSE06's gap, without excitons, local fields, phonons or spin–orbit coupling", "program": "dft", "known_error": "In our tests on 54 crystals with direct gaps over 1.2 eV, it missed the refractive index measured below the gap by 3% on average, while Abbe numbers were about a quarter too high, and absorption near the edge was often only half the measured."}, "notes": ["The remaining notes are on the crystal's structure and ground state.", "The gap in r²SCAN is typically 20 to 30% too narrow, by our tests."], "values": {"refractive_index_at_long_wavelengths": 2.26, "electronic_permittivity": 5.1, "refractive_index_at_589_nm": 2.33, "refractive_index_at_589_nm_by_polarisation": {"along a": 2.31, "along b": 2.33, "along c": 2.34}, "birefringence_at_long_wavelengths": 0.028, "birefringence_at_589_nm": 0.032, "abbe_number": 27, "onset_of_direct_absorption_at_1_per_μm_eV": 4.89, "onset_above_band_gap_eV": 0.23, "onset_of_direct_absorption_at_10_per_μm_eV": 5.38, "direct_absorption_at_589_nm_per_μm": 0, "efficiency_of_an_ideal_solar_cell_0.5_μm_thick_by_direct_absorption_percent": 0.0}, "structure": {"cell": {"a": 6.238, "b": 7.251, "c": 5.95}, "sites": [["Zn", "4a", 0.0877, 0.1239, 0], ["Be", "4a", 0.077, 0.6255, 0.0015], ["S", "4a", 0.0669, 0.6096, 0.6447], ["S", "4a", 0.0988, 0.1404, 0.6093]], "relaxed_in": "r²SCAN", "starting_structure": "a calculated one from the Alexandria database"}, "ground_state": {"method": "r²SCAN", "program": "dft", "energy_above_hull_meV_per_atom": 14, "magnetic_order": "none"}, "notes_on_the_results": {"notes": ["Every transition is moved up by 0.68 eV, which makes the least direct gap 4.74 eV, as in HSE06. The band gap in HSE06 is 4.66 eV, and without phonons nothing is absorbed between the two.", "The transition across r²SCAN's least direct gap, at Γ, is forbidden or nearly so: its Kane energy 2|p|²/m is under 0.01 eV. The first transition at that point whose mean Kane energy is 1 eV or more lies 0.11 eV higher.", "Some polarisation reaches 1 per μm at 4.87 eV, and at 4.98 eV all of them do, a spread of 0.11 eV. By axis, it is first reached at 4.87 eV along a, 4.87 eV along b and 4.98 eV along c.", "Up to 12 eV, the mean ε₂, smoothed, has a peak of 12 at 7.7 eV.", "The onsets share the error of HSE06's gap. In our tests on crystals other than halides to which it gave 4 to 6 eV, HSE06 missed 14 measured band gaps by 0.4 eV on average, nearly always too narrow, and 28 edges of absorption by as much, either way."]}, "run_times": {"this_property": ["HSE06 single point with band energies (16 atoms, 24 k-points, bands at 3 k-points): 20 s on 16 vCPUs (AMD EPYC).", "r²SCAN single point with independent-particle optics, 2 runs (16 atoms, 72 k-points): 23 s (1 k-point for the optics, 31 empty bands) and 6.2 min (55 empty bands) on 4 vCPUs (Intel Xeon).", "Together these used 32 vCPU-minutes."]}}